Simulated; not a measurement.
{"formula": "Ti3GaN", "space_group": "Cmcm", "property": "surface energy and work function", "of": {"face": "(0 0 1)", "terminations": ["TiGa, with Ti at 1.72 Å beneath it as cut", "Ti, with N at 0.34 Å beneath it as cut"]}, "method": {"name": "r²SCAN on a slab", "program": "dft", "known_error": "In our r²SCAN tests, work functions were 0.2 eV too low on average and up to 0.7 (37 faces of 16 crystals), and five elements' mean surface energies within 21% of measurement; compounds' are untested."}, "notes": ["The surface stress is rough: in our test on one face of a metal, it went from 0.8 to 1.9 N/m with the mesh and the thickness.", "The cut breaks 30.5 Ti–Ti (2.91 to 3.45 Å), 18.3 Ti–Ga (2.68 to 2.73 Å) and 6.1 Ti–N (2.11 Å) bonds per nm², for the two new faces together.", "The slab's two sides differ, so its energy and stress are their means, and any pair of numbers is in the order of the terminations.", "The slab is bare and stoichiometric. A learned potential (PET-OMat) chose its cut and starting positions, from which r²SCAN relaxed it, with its middle held. A reconstruction may have been missed, and no other thickness was tried."], "structure": {"cell": {"a": 3.091, "b": 10.601, "c": 8.263}, "sites": [["Ti", "4c", 0, 0.0416, 0.25], ["Ti", "8f", 0, 0.3745, 0.0415], ["Ga", "4c", 0, 0.7472, 0.25], ["N", "4a", 0, 0, 0]], "relaxed_in": "r²SCAN", "starting_structure": "a calculated one, made by putting other elements into a structure from the Materials Project or the Crystallography Open Database and relaxing it with the learned potential PET-OMat", "slab": {"atoms": 20, "thickness_A": 16.5, "surface_cell": {"a": 3.09, "b": 5.52, "gamma": 73.7}}}, "values": {"mean_surface_energy_J_per_m2": 2.25, "work_function_eV": [4.18, 3.67], "mean_tensile_surface_stress_averaged_over_directions_N_per_m": 3.1, "outer_atoms_move_out_from_slab_middle_A": [{"Ti": -0.11, "Ga": 0.14}, {"Ti": -0.09}]}, "ground_state": {"method": "r²SCAN", "program": "dft", "energy_above_hull_meV_per_atom": 0, "magnetic_order": "none"}, "run_times": {"this_property": ["The learned potential PET-OMat, first guess at the structure, which DFT may not use (10 atoms): 7 s on 4 vCPUs (AMD EPYC).", "The learned potential PET-OMat, screening and relaxations of candidate slabs, 3 runs (at most 112 atoms): from 47 s (1 face) to 2.8 min (14 faces) on 16 vCPUs, summing to 4.5 min.", "r²SCAN relaxation in a fixed cell, 5 runs (cell with vacuum): from 25 s (30 atoms, 60 k-points, 5 steps) to 88 s (60 atoms, 36 k-points, 5 steps) on 16 vCPUs (AMD EPYC), summing to 4.5 min.", "r²SCAN single point, 5 runs (cell with vacuum): from 30 s (30 atoms, 126 k-points) to 1.8 min (60 atoms, 72 k-points) on 16 vCPUs (AMD EPYC), summing to 5.0 min.", "r²SCAN single point, 3 runs (10 atoms): from 30 s (1,440 k-points) to 3.1 min (1,638 k-points) on 4 vCPUs, summing to 4.6 min.", "r²SCAN single point (20 atoms, 936 k-points): 39 s on 16 vCPUs (Intel Xeon).", "Together these used 4.2 vCPU-hours.", "These runs were for 5 cuts of its faces together."]}}